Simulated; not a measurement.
{"formula": "MgHg2Se3", "space_group": "Imm2", "property": "surface energy and band edges", "of": {"face": "(0 1 0)", "termination": "HgSe, with MgSe at 2.11 Å beneath it as cut"}, "method": {"name": "r²SCAN+rVV10 on a slab, with HSE06 for the band edges that are marked so", "program": "dft", "known_error": "In our tests on ten faces, ionisation energies were on average 0.4 eV off in HSE06 and 0.8 in r²SCAN, and up to 1.1 and 1.7 too low (MgO), and seven faces' affinities 0.3 and 0.4 eV off on average, and up to 0.9 and 1.2; the surface energy is untested."}, "notes": ["The cut breaks 7.7 Hg–Se (2.66 Å) bonds per nm², for the two new faces together.", "The slab is bare and stoichiometric. A learned potential (PET-OMat) chose its cut and starting positions, from which r²SCAN+rVV10 relaxed it, with its middle held. A reconstruction may have been missed.", "The values leave out spin–orbit coupling."], "caution": "The crystal's structure or ground state is in some doubt; see the notes after the results.", "structure": {"cell": {"a": 4.314, "b": 12.865, "c": 6.041}, "sites": [["Mg", "2a", 0, 0, 0], ["Hg", "4d", 0, 0.3343, 0.0058], ["Se", "2b", 0, 0.5, 0.2712], ["Se", "4d", 0, 0.1619, 0.2479]], "relaxed_in": "r²SCAN+rVV10", "starting_structure": "a calculated one from the Alexandria database", "slab": {"atoms": 18, "thickness_A": 19.3, "surface_cell": {"a": 4.31, "b": 6.04, "gamma": 90.0}}}, "values": {"surface_energy_J_per_m2": 0.32, "ionisation_energy_eV": 6.07, "electron_affinity_eV": 5.58, "ionisation_energy_hse06_eV": 6.34, "electron_affinity_hse06_eV": 5.37, "gap_at_face_eV": 0.49, "tensile_surface_stress_averaged_over_directions_N_per_m": 0.1, "outer_atoms_move_out_from_slab_middle_A": {"Se": 0.19, "Hg": -0.6}}, "ground_state": {"method": "r²SCAN+rVV10", "program": "dft", "energy_above_hull_meV_per_atom": 36, "magnetic_order": "none"}, "notes_on_the_results": {"notes": ["The remaining notes are on the crystal's structure and ground state.", "In r²SCAN+rVV10, a gap as narrow as this crystal's is often half the real one, or less."]}, "run_times": {"this_property": ["The learned potential PET-OMat, first guess at the structure, which DFT may not use (6 atoms): 8 s on 4 vCPUs (AMD EPYC).", "The learned potential PET-OMat, screening and relaxations of candidate slabs, 3 runs (at most 128 atoms): from 31 s (1 face) to 3.2 min (14 faces) on 16 vCPUs (AMD EPYC), summing to 4.5 min.", "r²SCAN+rVV10 relaxation in a fixed cell (12 atoms, 24 k-points, cell with vacuum, 5 steps): 35 s on 4 vCPUs (Intel Xeon 6975P-C).", "r²SCAN+rVV10 single point, 8 runs: from 8 s (12 atoms, 12 k-points, cell with vacuum) to 2.1 min (30 atoms, 12 k-points, cell with vacuum) on 4 vCPUs, summing to 6.9 min.", "r²SCAN+rVV10 single point, 5 runs (cell with vacuum): from 22 s (30 atoms, 6 k-points) to 99 s (48 atoms, 12 k-points) on 16 vCPUs, summing to 4.3 min.", "r²SCAN+rVV10 relaxation in a fixed cell (18 atoms, 24 k-points, cell with vacuum, 6 steps): 3.1 min on 4 vCPUs (AMD EPYC 7R43).", "r²SCAN+rVV10 relaxation in a fixed cell, 4 runs (cell with vacuum): from 35 s (30 atoms, 8 k-points, 6 steps) to 1.7 min (48 atoms, 9 k-points, 7 steps) on 16 vCPUs, summing to 3.7 min.", "r²SCAN+rVV10 single point with band energies, 3 runs (cell with vacuum): from 38 s (18 atoms, 35 k-points, bands at 26 k-points) to 2.5 min (48 atoms, 12 k-points, bands at 17 k-points) on 16 vCPUs, summing to 4.3 min.", "r²SCAN+rVV10 single point with band energies (6 atoms, 135 k-points, bands at 1 k-point): 5 s on 4 vCPUs (AMD EPYC 9R45).", "HSE06 single point, 4 runs: from 23 s (6 atoms, 135 k-points) to 3.4 min (30 atoms, 6 k-points, cell with vacuum) on 16 vCPUs (Intel Xeon), summing to 7.7 min.", "Together these used 7.3 vCPU-hours.", "These runs were for 3 cuts of its faces together."]}}